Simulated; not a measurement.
{"formula": "ZrRuP", "space_group": "Pnma", "property": "surface energy and work function", "of": {"face": "(0 0 1)", "termination": "Ru, with P at 0.43 Å beneath it as cut"}, "method": {"name": "r²SCAN on a slab", "program": "dft", "known_error": "In our r²SCAN tests, work functions were 0.2 eV too low on average and up to 0.7 (37 faces of 16 crystals), and five elements' mean surface energies within 21% of measurement; compounds' are untested."}, "notes": ["The surface stress is rough: in our test on one face of a metal, it went from 0.8 to 1.9 N/m with the mesh and the thickness.", "The slab is bare and stoichiometric. A learned potential (PET-OMat) chose its cut and starting positions, from which r²SCAN relaxed it. A reconstruction may have been missed, and no other thickness was tried."], "caution": "The crystal's structure or ground state is in some doubt; see the notes after the results.", "structure": {"cell": {"a": 6.452, "b": 3.88, "c": 7.314}, "sites": [["Zr", "4c", 0.0214, 0.25, 0.1821], ["Ru", "4c", 0.1505, 0.25, 0.5608], ["P", "4c", 0.2758, 0.25, 0.8796]], "relaxed_in": "r²SCAN", "starting_structure": "a calculated one from the Materials Project", "slab": {"atoms": 24, "thickness_A": 14.6, "surface_cell": {"a": 3.88, "b": 6.45, "gamma": 90.0}}}, "values": {"surface_energy_J_per_m2": 2.11, "work_function_eV": 3.91, "tensile_surface_stress_averaged_over_directions_N_per_m": 1.8, "outer_atoms_move_out_from_slab_middle_A": {"Ru": -0.32}}, "ground_state": {"method": "r²SCAN", "program": "dft", "energy_above_hull_meV_per_atom": 0, "magnetic_order": "none"}, "notes_on_the_results": {"notes": ["The cut breaks 16.0 Ru–P (2.40 Å), 16.0 Zr–Ru (2.89 to 2.98 Å), 8.0 Ru–Ru (2.89 Å), 8.0 Zr–P (2.75 Å) and 8.0 Zr–Zr (3.31 Å) bonds per nm², for the two new faces together.", "The remaining notes are on the crystal's structure and ground state.", "Learned potentials relaxed some other structures of this formula and put them higher, and DFT didn't calculate them, so one may still be lower."]}, "run_times": {"this_property": ["The learned potential PET-OMat, first guess at the structure, which DFT may not use (12 atoms): 12 s on 4 vCPUs (Intel Xeon).", "The learned potential PET-OMat, screening and relaxations of candidate slabs, 3 runs (at most 112 atoms): from 35 s (1 face) to 2.2 min (13 faces) on 16 vCPUs, summing to 3.6 min.", "r²SCAN relaxation in a fixed cell, 3 runs (cell with vacuum): from 30 s (24 atoms, 50 k-points, 7 steps) to 77 s (60 atoms, 20 k-points, 6 steps) on 16 vCPUs (AMD EPYC), summing to 2.3 min.", "r²SCAN single point, 6 runs: from 17 s (12 atoms, 1,134 k-points) to 93 s (60 atoms, 48 k-points, cell with vacuum) on 16 vCPUs (AMD EPYC), summing to 3.8 min.", "Together these used 2.6 vCPU-hours.", "These runs were for 3 cuts of its faces together."]}}